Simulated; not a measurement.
{"formula": "Ce2PH2Cl", "space_group": "P-3m1", "property": "Bader charges", "method": {"name": "r²SCAN, with Bader's analysis of the density", "program": "our DFT code", "known_error": "In our tests on over 100 crystals, our DFT code's and VASP's mean charges of an element differed by 0.01 e in the median, and by about 0.3 e at most, in perchlorates, where our DFT code's match a calculation with all the electrons."}, "notes": ["A Bader charge is not an oxidation state: in a salt it's usually smaller, and in an alloy it also counts how the atoms share the space.", "Our own script averages the atoms' charges, and gives any maximum of the density on a bond between two like atoms of a non-metal or metalloid to those atoms.", "The remaining notes are on the crystal's structure and ground state.", "r²SCAN leaves the 4f electron of trivalent Ce at the Fermi level, which can make an insulator a metal. A partly filled 4f shell has several states in r²SCAN, and a calculation can end in one that is up to 0.1 eV per atom above the lowest.", "Beside the open 4f shell of trivalent Ce, Eu or Yb, the gap in r²SCAN usually opens at the 4f levels, and was 4 to 8 times too narrow in our tests on five oxides.", "r²SCAN can choose the wrong magnetic order, or give one to a crystal that really has none."], "caution": "The crystal's structure or ground state is in some doubt; see the notes after the results.", "structure": {"cell": {"a": 4.027, "c": 7.842}, "sites": [["Ce", "2d", "1/3", "2/3", 0.2288], ["P", "1a", 0, 0, 0], ["H", "2d", "1/3", "2/3", 0.7394], ["Cl", "1b", 0, 0, 0.5]], "relaxed_in": "r²SCAN", "starting_structure": "a calculated one from the Alexandria database"}, "values": {"mean_charges_e": {"Ce": 1.77, "P": -1.53, "H": -0.61, "Cl": -0.79}, "mean_basin_volumes_Å3": {"Ce": 20.0, "P": 27.1, "H": 8.4, "Cl": 26.1}}, "ground_state": {"method": "r²SCAN", "program": "our DFT code", "energy_above_hull_meV_per_atom": 16, "magnetic_order": "ferromagnetic", "kind_of_order_is_decided_in_this_method": false}, "notes_on_the_results": {"notes": ["The remaining notes are on the crystal's structure and ground state.", "The magnetic order is undecided, since the lowest states are too close to rank with confidence.", "The gap depends on the order: in r²SCAN and on the same k-points, another state, with opposed spins and no net moment, has a gap that is 0.18 eV wider.", "A distortion to a lower symmetry strains the crystal by up to 0.5% and shifts atoms by up to 0.02 Å, which is averaged out in the structure that is given."]}, "run_times": {"this_property": ["Our DFT code, r²SCAN single point with Bader charges (12 atoms, 168 k-points, spin-polarised): 61 s on 16 vCPUs (Intel Xeon)."]}}